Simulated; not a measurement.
{"formula": "Ti4GaC2Bi", "space_group": "P-6m2", "property": "relaxed structure and formation energy", "method": {"name": "r²SCAN", "program": "dft", "known_error": "On alloys and other crystals with few anions or none in our tests, it missed measured formation enthalpies by 0.05 eV per atom and volumes by 1.5% on average. Its competing phases and elements may have used any of our builds. Put on one zero, their energies agreed within 0.13 meV per atom in nine of ten, but about one magnetic run in fifty ended in another state."}, "notes": ["A learned potential took the relaxation's first steps, and DFT finished it. No distortion of lower symmetry was looked for, except any that an order of spins or orbitals brings, so the crystal may be unstable against one.", "The values with spin–orbit coupling rest on a further run, with no atom moved. All the others leave it out.", "The hull is built from a list of measured and predicted phases of these elements, in the same method. Most of those were relaxed by a learned potential and then loosely by DFT, which in a few left the potential's cell as it was.", "In our tests the cohesive energies of 22 transition metals missed by 0.4 eV per atom on average, and a compound carries its elements' errors in proportion.", "Without spin–orbit coupling, which lowers free atoms of Tl, Pb, Bi and Po, the cohesive energy is too high.", "The states at the Fermi level are averaged over about 0.1 eV.", "A label such as Ti1 counts that element's sites, in the structure's order.", "Our list of phases has no other structure of this formula, so none was compared."], "structure": {"cell": {"a": 3.179, "c": 13.48}, "sites": [["Ti", "2g", 0, 0, 0.3235], ["Ti", "2h", "1/3", "2/3", 0.1603], ["Ga", "1a", 0, 0, 0], ["C", "2i", "2/3", "1/3", 0.2433], ["Bi", "1d", "1/3", "2/3", 0.5]], "relaxed_in": "r²SCAN", "before_relaxation": {"source": "a calculated one from the Open Quantum Materials Database", "space_group": "P-6m2", "cell": {"a": 3.188, "c": 13.529}, "sites": [["Ti", "2g", 0, 0, 0.3236], ["Ti", "2h", "1/3", "2/3", 0.1611], ["Ga", "1a", 0, 0, 0], ["C", "2i", "2/3", "1/3", 0.2433], ["Bi", "1d", "1/3", "2/3", 0.5]]}}, "values": {"formation_energy_eV_per_atom": -0.696, "energy_above_hull_meV_per_atom": 66, "cohesive_energy_eV_per_atom": 5.58, "band_gap_eV": 0.0, "states_at_fermi_level_per_eV_per_atom": 0.39, "unenhanced_sommerfeld_coefficient_mJ_per_K2_per_mol_of_atoms": 0.92, "density_g_per_cm3": 6.96, "volume_Å3_per_atom": 14.75, "magnetic_order": "none", "formation_energy_with_spin_orbit_eV_per_atom": -0.687, "band_gap_with_spin_orbit_eV": 0.0, "states_at_fermi_level_with_spin_orbit_per_eV_per_atom": 0.39, "dimensions_of_bonding": 3, "is_polar": false, "nearest_neighbours_Å": {"Ti–C": 2.13, "Ti–Ga": 2.84, "Ti–Bi": 3.0}, "neighbours": {"Ti1": "3 C at 2.13 Å, 9 Ti (3 at 2.87 and 6 at 3.18 Å) and 3 Bi at 3.00 Å", "Ti2": "3 C at 2.15 Å, 3 Ga at 2.84 Å and 9 Ti (3 at 2.87 and 6 at 3.18 Å)", "Ga": "6 Ti at 2.84 Å and 6 Ga at 3.18 Å [anticuboctahedron]", "C": "6 Ti (3 at 2.13 and 3 at 2.15 Å) [CTi₆ octahedron, angles 84 to 97°]", "Bi": "6 Ti at 3.00 Å and 6 Bi at 3.18 Å [anticuboctahedron]"}, "lowest_mixture_of_other_formulas": [{"formula": "Ti2CBi", "space_group": "P2_1/m", "share_of_atoms": 0.5, "formation_energy_eV_per_atom": -0.673, "structure_is_by_analogy": true}, {"formula": "Ti2GaC", "space_group": "P6_3/mmc", "share_of_atoms": 0.5, "formation_energy_eV_per_atom": -0.852, "structure_is_from": "the Materials Project"}], "energy_above_that_mixture_meV_per_atom": 66}, "notes_on_the_results": {"notes": ["Through its 3 C, each Ti shares edges with 3 Ti, and corners with 9 Ti (Ti–C–Ti 95 to 179°). That count leaves out Ga and Bi.", "The formation energy is relative to ω-Ti (lower in r²SCAN than its usual form), α-Ga, graphite and rhombohedral Bi.", "No lower state came from starting with parallel spins."]}, "run_times": {"relaxation_and_ground_state": ["The learned potential PET-MAD, first guess at the structure, which DFT may not use (8 atoms): 15 s on 4 vCPUs (AMD EPYC).", "r²SCAN single point, 5 runs (8 atoms): from 8 s (363 k-points, light settings) to 19 s (1,024 k-points) on 4 vCPUs (AMD EPYC), summing to 66 s.", "r²SCAN relaxation (8 atoms, 432 k-points, 6 steps): 23 s on 4 vCPUs (AMD EPYC).", "r²SCAN relaxation (8 atoms, 1,024 k-points, 5 steps): 14 s on 16 vCPUs (AMD EPYC).", "r²SCAN single point with band energies (8 atoms, 432 k-points, bands at 164 k-points): 28 s on 4 vCPUs (AMD EPYC).", "r²SCAN single point with density of states (8 atoms, 243 k-points, 1,944-point k-mesh for the density of states): 17 s on 4 vCPUs (AMD EPYC).", "r²SCAN+SOC single point with density of states (8 atoms, 243 k-points, 1,944-point k-mesh for the density of states): 18 s on 16 vCPUs (AMD EPYC).", "Together these used 18 vCPU-minutes."]}}